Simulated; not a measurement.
{"formula": "Ag2HgSnTeSe3", "space_group": "Cm", "property": "surface energy and work function", "of": {"face": "(0 0 1)", "terminations": ["half a plane of Ag, with 2 Se at 1.45 Å beneath it as cut", "half a plane of Ag, with Te at 1.48 Å beneath it as cut"]}, "method": {"name": "r²SCAN+rVV10 on a slab", "program": "dft", "known_error": "In our r²SCAN tests, work functions were 0.2 eV too low on average and up to 0.7 (37 faces of 16 crystals), and five elements' mean surface energies within 21% of measurement; compounds' are untested."}, "notes": ["The surface stress is rough: in our test on one face of a metal, it went from 0.8 to 1.9 N/m with the mesh and the thickness.", "The cut leaves half of one plane on each side, and a face that ends in a whole plane can have very different values.", "The cut breaks 8.1 Ag–Se (2.60 to 2.65 Å) and 2.7 Ag–Te (2.78 Å) bonds per nm², for the two new faces together.", "The slab's two sides differ, so its energy and stress are their means, and any pair of numbers is in the order of the terminations.", "The slab is bare and stoichiometric. A learned potential (PET-OMat) chose its cut and starting positions, from which r²SCAN+rVV10 relaxed it, with its middle held. A reconstruction may have been missed, and no other thickness was tried.", "The values leave out spin–orbit coupling.", "The remaining notes are on the crystal's structure and ground state.", "r²SCAN+rVV10 puts Cu's and Ag's filled d levels too high, so such a compound's gap is typically 0.6 to 1.1 eV too narrow, and can close."], "caution": "Some of these results are doubtful; see the notes after them.", "values": {"mean_surface_energy_J_per_m2": 0.32, "work_function_eV": null, "mean_tensile_surface_stress_averaged_over_directions_N_per_m": 0.2, "outer_atoms_move_out_from_slab_middle_A": [{"Ag": -1.26}, {"Ag": -1.37}]}, "structure": {"cell": {"a": 8.707, "b": 8.533, "c": 7.527, "beta": 124.39}, "sites": [["Ag", "4b", 0, 0.227, 0], ["Hg", "2a", 0.4573, 0, 0.4825], ["Sn", "2a", 0.9608, 0, 0.482], ["Te", "2a", 0.3457, 0, 0.7621], ["Se", "2a", 0.8391, 0, 0.7203], ["Se", "4b", 0.3599, 0.2592, 0.2341]], "relaxed_in": "r²SCAN+rVV10", "starting_structure": "a calculated one from the Open Quantum Materials Database", "slab": {"atoms": 24, "thickness_A": 18.6, "surface_cell": {"a": 6.1, "b": 6.1, "gamma": 91.2}}}, "ground_state": {"method": "r²SCAN+rVV10", "program": "dft", "energy_above_hull_meV_per_atom": 33, "magnetic_order": "none"}, "notes_on_the_results": {"notes": ["The crystal has next to no gap, but the slab has one of 0.29 eV, and its Fermi level is taken at the middle of that. So its levels are unreliable, and aren't given as values.", "Relaxing moves Ag atoms by up to 1.4 Å, so the values are of a face that has rearranged, and may no longer end as it was cut.", "The atoms of so soft a crystal can stay where the learned potential left them, with forces under the limit, so the outer atoms' moves are unsure."]}, "run_times": {"this_property": ["The learned potential PET-OMat, first guess at the structure, which DFT may not use (8 atoms): 6 s on 4 vCPUs (AMD EPYC).", "The learned potential PET-OMat, screening and relaxations of candidate slabs, 3 runs (at most 112 atoms): from 47 s (1 face) to 3.9 min (14 faces) on 16 vCPUs, summing to 5.5 min.", "r²SCAN+rVV10 relaxation in a fixed cell, 4 runs (cell with vacuum): from 1.9 min (24 atoms, 36 k-points, 6 steps) to 5.1 min (48 atoms, 20 k-points, 8 steps) on 16 vCPUs (AMD EPYC), summing to 17 min.", "r²SCAN+rVV10 single point, 7 runs: from 43 s (8 atoms, 891 k-points) to 3.6 min (48 atoms, 40 k-points, cell with vacuum) on 16 vCPUs (AMD EPYC), summing to 17 min.", "r²SCAN+rVV10 single point with band energies, 3 runs (cell with vacuum): from 2.6 min (24 atoms, 81 k-points, bands at 20 k-points) to 4.3 min (48 atoms, 40 k-points, bands at 17 k-points) on 16 vCPUs (AMD EPYC), summing to 11 min.", "Together these used 13 vCPU-hours.", "These runs were for 4 cuts of its faces together."]}}